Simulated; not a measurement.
{"material": "amorphous Al₂O₃ on Ge", "family": "amorphous oxides melted in DFT on cubic channels", "design": {"channel": "Ge", "host": "Al", "guest": null, "share": 0.1, "nitrogen": 0}, "what": "one periodic stack of amorphous Al₂O₃ and Ge(001), with two interfaces", "formula": "Al60Ge88O106", "method": "A stack is periodic, with two abrupt interfaces on Ge(001), and has no native oxide, interlayer, hydrogen or fixed charge. The insulator has just enough extra anions to take the electrons of the faces' cut bonds. The insulator was first melted and quenched between the faces by the learned potential PET-MAD. It was melted again by Langevin dynamics in r²SCAN (420 eV, Γ point, steps of 3 fs, every mass set to 25 u), for 3.6 ps at 4500 K, and cooled over 8.1 ps. The channel was held as the potential had left it, and its outer three planes were freed below 1100 K. Then r²SCAN relaxed it for up to about eight steps at one k-point, with the channel's inner planes held, and lined up the two sides by the potentials at their atoms. The insulator's edges are medians over 6 cells of the glass alone, which PET-MAD quenched and r²SCAN relaxed. They are from PBE0 with 1/ε∞ of exact exchange, in one snapshot of PET-MAD's zero-point and 300 K vibrations. The channel's edges are HSE06's at r²SCAN's lattice, with the valence edge raised as spin–orbit coupling raises r²SCAN's. The code is our DFT code, but for the channel's lattice and spin–orbit shift and the glass's ε∞, which are VASP's.", "check_against_measurements": {"summary": "This method failed its check, on eight pairs whose measured values were already known, all by internal photoemission in one group. The insulator's conduction edge over the channel's valence edge was 0.46 eV off about its mean miss (root mean square), where 0.35 was asked. The same stacks gave about 0.6 without the DFT melt, and one value for every pair would give 0.22. The edge lay 0.4 eV too low on silicon, on average, with ZrO₂'s 0.9 eV too low, and 0.4 eV too high on Ge and GaAs. Barriers for holes weren't scored. The channel's gap, which the barrier for electrons subtracts, is unchecked, as are the density, the permittivity and the bonds.", "properties": {}}, "caveats": ["The channel's faces keep much of the shape that the potential gave them. In trials, about three quarters of silicon's bonds to the insulator outlasted the DFT melt, and a third of Ge's and GaAs's. A silica-rich glass may melt only in part, as half or more of a silica layer's bonds outlasted it too.", "A stack has a gap if r²SCAN gives it over 0.3 eV at its one k-point. The others are averaged in, and the mean is unsound if they are the majority.", "By our own rule, a cell is partly crystallised if its cations' strongest Bragg peak is over half a perfect crystal's. Glassy ones have 0.15 to 0.4 of it, and some lie between.", "The hybrid's gaps of these glasses can miss those of real films by about 2 eV either way. Silica's is 9.9 eV against a measured 8.9 (Afanas'ev and Stesmans, 2000)."], "against_photoemission": "In this design's mean, the insulator's conduction edge over the channel's valence edge is 0.40 eV above one group's measured value, and the barrier for holes is 0.80 eV above what follows from that group's gap of the insulator. Without the DFT melt, the insulator's conduction edge over the channel's valence edge is 0.47 eV above one group's measured value, and the barrier for holes is 0.73 eV above what follows from that group's gap of the insulator.", "this_stack": {"electron_barrier_ev": 3.283, "hole_barrier_ev": 3.349, "r2scan_gap_at_one_k_point_ev": 0.583}, "mean_of_all_stacks": {"electron_barrier_ev": 2.633, "hole_barrier_ev": 3.999, "percent_with_a_gap": 80.0}, "partly_crystallised": false, "strongest_bragg_peak_of_the_cations": 0.155, "mean_atom_of_the_channel_faces": {"bonds_to_insulator_anions": 2.062, "bonds_to_insulator_cations": 0.125, "bonds_along_the_face": 0.0, "share_with_under_four_bonds": 0.0}, "largest_force_left_ev_angstrom": 0.157, "without_the_dft_melt": {"electron_barrier_ev": 2.358, "hole_barrier_ev": 4.273}, "share_of_face_bonds_that_outlasted_the_dft_melt": 0.56, "share_of_insulator_bonds_that_outlasted_it": 0.12, "oxygen_oxygen_bonds": 0, "structure_from_learned_potential": {"lattice_angstrom": [[11.361, 0.0, 0.0], [0.0, 11.361, 0.0], [0.0, 0.0, 31.503]], "sites_fractional": [["Ge", 0.0207, 0.9807, 0.4525], ["Ge", 0.2598, 0.2723, 0.4466], ["Ge", 0.9843, 0.4968, 0.4503], ["Ge", 0.284, 0.7768, 0.4492], ["Ge", 0.4859, 0.9989, 0.453], ["Ge", 0.7952, 0.2718, 0.4576], ["Ge", 0.4822, 0.4746, 0.4517], ["Ge", 0.7858, 0.808, 0.447], ["Ge", 0.1234, 0.3886, 0.4046], ["Ge", 0.3721, 0.1273, 0.4057], ["Ge", 0.139, 0.8693, 0.4021], ["Ge", 0.3882, 0.6265, 0.4072], ["Ge", 0.6374, 0.3696, 0.4112], ["Ge", 0.8974, 0.1312, 0.4101], ["Ge", 0.6308, 0.8994, 0.4044], ["Ge", 0.8695, 0.6349, 0.4079], ["Ge", 0.0077, 0.2557, 0.3609], ["Ge", 0.2535, 0.0043, 0.3594], ["Ge", 0.0002, 0.7482, 0.3611], ["Ge", 0.2545, 0.5089, 0.3614], ["Ge", 0.5051, 0.251, 0.3631], ["Ge", 0.7615, 0.0157, 0.361], ["Ge", 0.5092, 0.7572, 0.3621], ["Ge", 0.7489, 0.5029, 0.3631], ["Ge", 0.125, 0.125, 0.3156], ["Ge", 0.375, 0.375, 0.3156], ["Ge", 0.125, 0.625, 0.3156], ["Ge", 0.375, 0.875, 0.3156], ["Ge", 0.625, 0.125, 0.3156], ["Ge", 0.875, 0.375, 0.3156], ["Ge", 0.625, 0.625, 0.3156], ["Ge", 0.875, 0.875, 0.3156], ["Ge", 0.0, 0.0, 0.2705], ["Ge", 0.25, 0.25, 0.2705], ["Ge", 0.0, 0.5, 0.2705], ["Ge", 0.25, 0.75, 0.2705], ["Ge", 0.5, 0.0, 0.2705], ["Ge", 0.75, 0.25, 0.2705], ["Ge", 0.5, 0.5, 0.2705], ["Ge", 0.75, 0.75, 0.2705], ["Ge", 0.125, 0.375, 0.2254], ["Ge", 0.375, 0.125, 0.2254], ["Ge", 0.125, 0.875, 0.2254], ["Ge", 0.375, 0.625, 0.2254], ["Ge", 0.625, 0.375, 0.2254], ["Ge", 0.875, 0.125, 0.2254], ["Ge", 0.625, 0.875, 0.2254], ["Ge", 0.875, 0.625, 0.2254], ["Ge", 0.0, 0.25, 0.1803], ["Ge", 0.25, 0.0, 0.1803], ["Ge", 0.0, 0.75, 0.1803], ["Ge", 0.25, 0.5, 0.1803], ["Ge", 0.5, 0.25, 0.1803], ["Ge", 0.75, 0.0, 0.1803], ["Ge", 0.5, 0.75, 0.1803], ["Ge", 0.75, 0.5, 0.1803], ["Ge", 0.125, 0.125, 0.1352], ["Ge", 0.375, 0.375, 0.1352], ["Ge", 0.125, 0.625, 0.1352], ["Ge", 0.375, 0.875, 0.1352], ["Ge", 0.625, 0.125, 0.1352], ["Ge", 0.875, 0.375, 0.1352], ["Ge", 0.625, 0.625, 0.1352], ["Ge", 0.875, 0.875, 0.1352], ["Ge", 0.0043, 0.995, 0.0889], ["Ge", 0.2485, 0.256, 0.09], ["Ge", 0.0038, 0.4928, 0.0888], ["Ge", 0.2541, 0.7517, 0.09], ["Ge", 0.5033, 0.9951, 0.0907], ["Ge", 0.7609, 0.2452, 0.0882], ["Ge", 0.5078, 0.494, 0.0899], ["Ge", 0.7534, 0.75, 0.0875], ["Ge", 0.1247, 0.3697, 0.0397], ["Ge", 0.3842, 0.1329, 0.0513], ["Ge", 0.1435, 0.885, 0.0435], ["Ge", 0.3872, 0.6281, 0.0482], ["Ge", 0.6438, 0.3789, 0.0441], ["Ge", 0.8824, 0.1131, 0.0412], ["Ge", 0.626, 0.8769, 0.0424], ["Ge", 0.8895, 0.6248, 0.0443], ["Ge", 0.0351, 0.2049, 0.9955], ["Ge", 0.269, 0.0259, 0.0002], ["Ge", 0.0302, 0.7424, 0.0029], ["Ge", 0.2408, 0.5306, 0.0052], ["Ge", 0.5274, 0.2334, 0.0072], ["Ge", 0.7271, 0.0177, 0.995], ["Ge", 0.5227, 0.7288, 0.9986], ["Ge", 0.7499, 0.5227, 0.9964], ["O", 0.2253, 0.5178, 0.6439], ["O", 0.2052, 0.759, 0.4979], ["O", 0.1202, 0.0027, 0.5025], ["O", 0.9331, 0.5221, 0.7215], ["O", 0.3381, 0.9303, 0.8771], ["Al", 0.0728, 0.5782, 0.7258], ["O", 0.1306, 0.264, 0.8835], ["O", 0.5369, 0.2073, 0.8192], ["O", 0.8898, 0.8844, 0.8776], ["O", 0.3764, 0.9861, 0.9634], ["Al", 0.1592, 0.8019, 0.7801], ["O", 0.3452, 0.3715, 0.5864], ["O", 0.0541, 0.5784, 0.488], ["Al", 0.134, 0.1426, 0.5292], ["Al", 0.4813, 0.024, 0.7458], ["O", 0.4743, 0.7505, 0.9465], ["O", 0.3644, 0.7531, 0.6307], ["O", 0.713, 0.0592, 0.5635], ["O", 0.8971, 0.3737, 0.8793], ["Al", 0.2662, 0.6604, 0.6631], ["O", 0.1845, 0.4775, 0.7248], ["Al", 0.557, 0.5752, 0.5467], ["O", 0.0835, 0.1582, 0.7969], ["O", 0.6229, 0.1304, 0.9817], ["Al", 0.5558, 0.7053, 0.9009], ["Al", 0.7879, 0.2089, 0.648], ["O", 0.4573, 0.297, 0.9635], ["O", 0.6852, 0.8013, 0.4883], ["O", 0.0206, 0.9263, 0.6817], ["Al", 0.6634, 0.9869, 0.6105], ["Al", 0.2551, 0.3252, 0.8566], ["Al", 0.1689, 0.9674, 0.6954], ["O", 0.4864, 0.9116, 0.709], ["Al", 0.3105, 0.0207, 0.6043], ["Al", 0.0848, 0.6659, 0.5327], ["O", 0.1144, 0.9804, 0.8588], ["Al", 0.6749, 0.4483, 0.8995], ["O", 0.6812, 0.8539, 0.7988], ["O", 0.7637, 0.1976, 0.5061], ["O", 0.188, 0.5892, 0.5617], ["O", 0.2033, 0.2371, 0.4959], ["Al", 0.4986, 0.3574, 0.5954], ["O", 0.2714, 0.2869, 0.6652], ["Al", 0.0059, 0.1836, 0.7064], ["Al", 0.3956, 0.4986, 0.9111], ["Al", 0.6797, 0.7573, 0.5389], ["Al", 0.6597, 0.1862, 0.8563], ["O", 0.8593, 0.2291, 0.6002], ["Al", 0.5474, 0.8536, 0.8338], ["O", 0.2358, 0.4274, 0.8183], ["O", 0.6302, 0.2962, 0.8961], ["O", 0.9922, 0.192, 0.5415], ["Al", 0.8362, 0.5721, 0.5722], ["O", 0.9177, 0.4491, 0.5727], ["Al", 0.1827, 0.6136, 0.9215], ["O", 0.3799, 0.8896, 0.4703], ["O", 0.9295, 0.6845, 0.5535], ["O", 0.3792, 0.3625, 0.4603], ["O", 0.927, 0.9883, 0.5907], ["O", 0.0202, 0.8495, 0.8039], ["O", 0.6441, 0.6337, 0.9879], ["O", 0.957, 0.2379, 0.9502], ["O", 0.282, 0.1754, 0.8387], ["Al", 0.9643, 0.9684, 0.8381], ["O", 0.1362, 0.1093, 0.7174], ["O", 0.5282, 0.73, 0.5554], ["O", 0.9189, 0.2536, 0.7474], ["Al", 0.6251, 0.3794, 0.6922], ["O", 0.0794, 0.667, 0.7699], ["Al", 0.4785, 0.5763, 0.733], ["Al", 0.9285, 0.4996, 0.9071], ["Al", 0.4347, 0.8205, 0.5862], ["O", 0.639, 0.3414, 0.7435], ["O", 0.3463, 0.0737, 0.7719], ["Al", 0.8972, 0.3796, 0.7117], ["Al", 0.1964, 0.884, 0.5308], ["O", 0.7545, 0.9604, 0.9456], ["O", 0.5644, 0.8941, 0.8906], ["O", 0.713, 0.513, 0.8533], ["O", 0.0279, 0.3262, 0.6823], ["Al", 0.221, 0.4698, 0.5896], ["O", 0.7859, 0.4876, 0.9412], ["Al", 0.9828, 0.7768, 0.6852], ["Al", 0.7822, 0.6437, 0.8532], ["O", 0.7087, 0.6017, 0.5402], ["O", 0.5179, 0.9361, 0.6082], ["O", 0.5918, 0.6708, 0.7496], ["Al", 0.3737, 0.2863, 0.7093], ["Al", 0.6261, 0.1568, 0.5304], ["Al", 0.7214, 0.005, 0.7984], ["O", 0.5349, 0.0729, 0.4979], ["Al", 0.3521, 0.6501, 0.8298], ["O", 0.3764, 0.5777, 0.7813], ["O", 0.4176, 0.4276, 0.7266], ["O", 0.5443, 0.5096, 0.5971], ["O", 0.5706, 0.2709, 0.56], ["Al", 0.5112, 0.1597, 0.6537], ["O", 0.1549, 0.1144, 0.9769], ["Al", 0.4815, 0.2558, 0.9115], ["Al", 0.9055, 0.9767, 0.6478], ["O", 0.2512, 0.7706, 0.8226], ["Al", 0.8615, 0.1152, 0.5607], ["O", 0.7048, 0.7445, 0.886], ["O", 0.9052, 0.8893, 0.4734], ["Al", 0.9151, 0.1809, 0.8004], ["Al", 0.9435, 0.7362, 0.7785], ["Al", 0.9376, 0.8269, 0.5782], ["Al", 0.7535, 0.7721, 0.6332], ["Al", 0.2146, 0.1525, 0.7661], ["Al", 0.6179, 0.5874, 0.639], ["Al", 0.4158, 0.0984, 0.8273], ["O", 0.3975, 0.1474, 0.6164], ["O", 0.1107, 0.6854, 0.6849], ["O", 0.2734, 0.2864, 0.7516], ["O", 0.639, 0.0789, 0.7579], ["O", 0.755, 0.8287, 0.5791], ["O", 0.532, 0.3173, 0.6509], ["Al", 0.9706, 0.7716, 0.905], ["Al", 0.7179, 0.7366, 0.7626], ["Al", 0.2106, 0.8598, 0.868], ["O", 0.1573, 0.6575, 0.9824], ["Al", 0.2931, 0.4418, 0.7673], ["O", 0.8891, 0.3887, 0.474], ["Al", 0.6401, 0.2276, 0.7766], ["O", 0.3858, 0.6692, 0.7002], ["Al", 0.4684, 0.792, 0.6771], ["O", 0.4939, 0.9725, 0.8074], ["O", 0.9564, 0.1382, 0.8583], ["O", 0.07, 0.5129, 0.9244], ["Al", 0.1301, 0.1339, 0.8507], ["O", 0.5911, 0.5253, 0.6871], ["O", 0.4745, 0.1154, 0.8894], ["O", 0.916, 0.7833, 0.6349], ["O", 0.1286, 0.3394, 0.5984], ["O", 0.3213, 0.9109, 0.5631], ["O", 0.4882, 0.715, 0.8476], ["O", 0.544, 0.5402, 0.9109], ["O", 0.7562, 0.9243, 0.6513], ["O", 0.1294, 0.7584, 0.9004], ["O", 0.2528, 0.9714, 0.6508], ["O", 0.7642, 0.6124, 0.6221], ["O", 0.8756, 0.0255, 0.7938], ["Al", 0.7312, 0.9104, 0.8944], ["O", 0.2976, 0.5182, 0.9531], ["O", 0.2027, 0.8752, 0.7366], ["O", 0.898, 0.1188, 0.6729], ["Al", 0.9783, 0.2574, 0.8963], ["O", 0.4908, 0.5205, 0.5039], ["O", 0.7761, 0.3421, 0.6766], ["Al", 0.2677, 0.2472, 0.6084], ["O", 0.7084, 0.0355, 0.8558], ["O", 0.6016, 0.7393, 0.6506], ["Al", 0.1678, 0.3977, 0.6759], ["O", 0.3052, 0.5975, 0.8814], ["O", 0.7615, 0.2253, 0.8134], ["O", 0.9479, 0.7827, 0.9591], ["O", 0.3806, 0.3575, 0.8884], ["O", 0.8721, 0.7663, 0.7286], ["Al", 0.4406, 0.974, 0.9131], ["O", 0.6573, 0.1239, 0.6423], ["O", 0.0861, 0.8211, 0.5608], ["O", 0.8194, 0.6753, 0.8004], ["O", 0.2105, 0.1227, 0.5778], ["O", 0.4626, 0.1577, 0.7065], ["Al", 0.9795, 0.3165, 0.579], ["O", 0.9154, 0.64, 0.8818]]}, "structure_after_r2scan_melt": {"lattice_angstrom": [[11.361, 0.0, 0.0], [0.0, 11.361, 0.0], [0.0, 0.0, 31.503]], "sites_fractional": [["Ge", 0.9867, 0.9558, 0.4582], ["Ge", 0.2636, 0.2754, 0.4501], ["Ge", 0.9988, 0.4912, 0.4445], ["Ge", 0.2667, 0.7735, 0.4554], ["Ge", 0.4838, 0.9858, 0.4613], ["Ge", 0.7937, 0.2796, 0.4618], ["Ge", 0.472, 0.4895, 0.4564], ["Ge", 0.7564, 0.7658, 0.4459], ["Ge", 0.1246, 0.3676, 0.4007], ["Ge", 0.3771, 0.1209, 0.41], ["Ge", 0.1249, 0.8684, 0.4061], ["Ge", 0.3736, 0.6269, 0.4072], ["Ge", 0.6312, 0.3742, 0.4142], ["Ge", 0.8815, 0.1225, 0.4136], ["Ge", 0.6228, 0.8944, 0.4052], ["Ge", 0.8777, 0.63, 0.4041], ["Ge", 0.9985, 0.243, 0.3616], ["Ge", 0.2474, 0.0031, 0.3631], ["Ge", 0.0024, 0.7493, 0.3594], ["Ge", 0.2495, 0.5014, 0.361], ["Ge", 0.5025, 0.2508, 0.3652], ["Ge", 0.7547, 0.0062, 0.3622], ["Ge", 0.5021, 0.7531, 0.3632], ["Ge", 0.7492, 0.4984, 0.3641], ["Ge", 0.125, 0.125, 0.3156], ["Ge", 0.375, 0.375, 0.3156], ["Ge", 0.125, 0.625, 0.3156], ["Ge", 0.375, 0.875, 0.3156], ["Ge", 0.625, 0.125, 0.3156], ["Ge", 0.875, 0.375, 0.3156], ["Ge", 0.625, 0.625, 0.3156], ["Ge", 0.875, 0.875, 0.3156], ["Ge", 0.0, 0.0, 0.2705], ["Ge", 0.25, 0.25, 0.2705], ["Ge", 0.0, 0.5, 0.2705], ["Ge", 0.25, 0.75, 0.2705], ["Ge", 0.5, 0.0, 0.2705], ["Ge", 0.75, 0.25, 0.2705], ["Ge", 0.5, 0.5, 0.2705], ["Ge", 0.75, 0.75, 0.2705], ["Ge", 0.125, 0.375, 0.2254], ["Ge", 0.375, 0.125, 0.2254], ["Ge", 0.125, 0.875, 0.2254], ["Ge", 0.375, 0.625, 0.2254], ["Ge", 0.625, 0.375, 0.2254], ["Ge", 0.875, 0.125, 0.2254], ["Ge", 0.625, 0.875, 0.2254], ["Ge", 0.875, 0.625, 0.2254], ["Ge", 0.0, 0.25, 0.1803], ["Ge", 0.25, 0.0, 0.1803], ["Ge", 0.0, 0.75, 0.1803], ["Ge", 0.25, 0.5, 0.1803], ["Ge", 0.5, 0.25, 0.1803], ["Ge", 0.75, 0.0, 0.1803], ["Ge", 0.5, 0.75, 0.1803], ["Ge", 0.75, 0.5, 0.1803], ["Ge", 0.125, 0.125, 0.1352], ["Ge", 0.375, 0.375, 0.1352], ["Ge", 0.125, 0.625, 0.1352], ["Ge", 0.375, 0.875, 0.1352], ["Ge", 0.625, 0.125, 0.1352], ["Ge", 0.875, 0.375, 0.1352], ["Ge", 0.625, 0.625, 0.1352], ["Ge", 0.875, 0.875, 0.1352], ["Ge", 0.9937, 0.9984, 0.0903], ["Ge", 0.2507, 0.248, 0.0888], ["Ge", 0.997, 0.4948, 0.0876], ["Ge", 0.2584, 0.7428, 0.09], ["Ge", 0.4953, 0.0005, 0.0894], ["Ge", 0.7537, 0.2483, 0.0883], ["Ge", 0.5075, 0.4879, 0.0894], ["Ge", 0.7497, 0.7532, 0.09], ["Ge", 0.1163, 0.3556, 0.0414], ["Ge", 0.3767, 0.1263, 0.0408], ["Ge", 0.131, 0.8709, 0.0507], ["Ge", 0.3786, 0.6099, 0.044], ["Ge", 0.6502, 0.3845, 0.0406], ["Ge", 0.858, 0.1102, 0.0414], ["Ge", 0.6169, 0.8682, 0.0451], ["Ge", 0.8742, 0.6345, 0.0431], ["Ge", 0.0043, 0.202, 0.9962], ["Ge", 0.2292, 0.0051, 0.0032], ["Ge", 0.0243, 0.7395, 0.0024], ["Ge", 0.2196, 0.5113, 0.0033], ["Ge", 0.5023, 0.2653, 0.9996], ["Ge", 0.7028, 0.0115, 0.9942], ["Ge", 0.521, 0.7223, 0.9997], ["Ge", 0.7659, 0.5651, 0.9786], ["O", 0.07, 0.1093, 0.5909], ["O", 0.2165, 0.7973, 0.5078], ["O", 0.2385, 0.078, 0.5059], ["O", 0.0594, 0.5425, 0.7734], ["O", 0.169, 0.0437, 0.8187], ["Al", 0.3028, 0.1894, 0.5376], ["O", 0.2523, 0.4775, 0.9468], ["O", 0.4557, 0.4941, 0.6982], ["O", 0.87, 0.8076, 0.8801], ["O", 0.3317, 0.7594, 0.888], ["Al", 0.4998, 0.6291, 0.7192], ["O", 0.2313, 0.8692, 0.6817], ["O", 0.0932, 0.5259, 0.4856], ["Al", 0.4175, 0.8314, 0.5827], ["Al", 0.5567, 0.7213, 0.8165], ["O", 0.5911, 0.1816, 0.8707], ["O", 0.0656, 0.1386, 0.758], ["O", 0.8086, 0.2415, 0.5143], ["O", 0.8842, 0.7222, 0.789], ["Al", 0.0451, 0.2572, 0.5927], ["O", 0.0204, 0.3411, 0.5452], ["Al", 0.6436, 0.7457, 0.5348], ["O", 0.8693, 0.3362, 0.8719], ["O", 0.605, 0.1186, 0.9685], ["Al", 0.5229, 0.1297, 0.9181], ["Al", 0.0659, 0.5634, 0.7154], ["O", 0.4081, 0.3993, 1.0], ["O", 0.3505, 0.7004, 0.5654], ["O", 0.5893, 0.6223, 0.562], ["Al", 0.3067, 0.2052, 0.6438], ["Al", 0.1168, 0.1964, 0.81], ["Al", 0.2011, 0.9463, 0.7786], ["O", 0.676, 0.4615, 0.866], ["Al", 0.1512, 0.5122, 0.6239], ["Al", 0.1364, 0.4311, 0.5268], ["O", 0.1277, 0.8989, 0.8815], ["Al", 0.6069, 0.5597, 0.9066], ["O", 0.7458, 0.9894, 0.8563], ["O", 0.0363, 0.9386, 0.5117], ["O", 0.3793, 0.3742, 0.4384], ["O", 0.2379, 0.3147, 0.5063], ["Al", 0.308, 0.001, 0.6895], ["O", 0.4628, 0.1811, 0.5361], ["Al", 0.8299, 0.8445, 0.8261], ["Al", 0.3943, 0.4111, 0.9451], ["Al", 0.561, 0.2444, 0.5767], ["Al", 0.9965, 0.2813, 0.896], ["O", 0.8955, 0.3042, 0.6081], ["Al", 0.3473, 0.7315, 0.7817], ["O", 0.043, 0.1717, 0.8606], ["O", 0.6049, 0.042, 0.7813], ["O", 0.8135, 0.6914, 0.6277], ["Al", 0.9089, 0.6139, 0.5905], ["O", 0.4149, 0.089, 0.6612], ["Al", 0.1951, 0.7744, 0.8617], ["O", 0.3886, 0.8662, 0.4469], ["O", 0.7547, 0.3352, 0.7167], ["O", 0.6534, 0.7048, 0.4812], ["O", 0.6858, 0.1095, 0.6855], ["O", 0.8749, 0.5948, 0.9353], ["O", 0.6318, 0.6514, 0.9641], ["O", 0.11, 0.6594, 0.8863], ["O", 0.0812, 0.4016, 0.8958], ["Al", 0.4921, 0.4115, 0.6498], ["O", 0.7258, 0.2486, 0.8138], ["O", 0.4633, 0.4639, 0.5978], ["O", 0.3506, 0.3357, 0.6686], ["Al", 0.4366, 0.5713, 0.5595], ["O", 0.0015, 0.94, 0.6596], ["Al", 0.0959, 0.2053, 0.7083], ["Al", 0.672, 0.1005, 0.8292], ["Al", 0.7921, 0.8407, 0.6067], ["O", 0.2237, 0.3096, 0.8126], ["O", 0.2897, 0.4713, 0.7661], ["Al", 0.955, 0.6891, 0.9012], ["Al", 0.1806, 0.7098, 0.5711], ["O", 0.2354, 0.9231, 0.9533], ["O", 0.7714, 0.8652, 0.7341], ["O", 0.4386, 0.0073, 0.9099], ["O", 0.5867, 0.088, 0.5913], ["Al", 0.2072, 0.9475, 0.5337], ["O", 0.4395, 0.8072, 0.9658], ["Al", 0.6593, 0.4933, 0.5846], ["Al", 0.8231, 0.9458, 0.9028], ["O", 0.6596, 0.4946, 0.641], ["O", 0.2031, 0.5332, 0.6857], ["O", 0.1606, 0.3392, 0.7246], ["Al", 0.9611, 0.3816, 0.6528], ["Al", 0.8431, 0.3497, 0.5563], ["Al", 0.4825, 0.9585, 0.7623], ["O", 0.4318, 0.8358, 0.637], ["Al", 0.8165, 0.4643, 0.7321], ["O", 0.0876, 0.7104, 0.7025], ["O", 0.2009, 0.6683, 0.6266], ["O", 0.1121, 0.3516, 0.6326], ["O", 0.993, 0.5302, 0.6256], ["Al", 0.8111, 0.2013, 0.7033], ["O", 0.0928, 0.068, 0.9793], ["Al", 0.8235, 0.4734, 0.8917], ["Al", 0.078, 0.8627, 0.6958], ["O", 0.3551, 0.698, 0.7263], ["Al", 0.9299, 0.8289, 0.537], ["O", 0.6927, 0.7913, 0.8114], ["O", 0.8736, 0.8468, 0.4756], ["Al", 0.9595, 0.0194, 0.7627], ["Al", 0.7181, 0.6217, 0.6644], ["Al", 0.5679, 0.1187, 0.6483], ["Al", 0.3013, 0.4285, 0.7104], ["Al", 0.7387, 0.7285, 0.757], ["Al", 0.2431, 0.7071, 0.6791], ["Al", 0.1364, 0.4018, 0.7761], ["O", 0.9548, 0.2338, 0.6842], ["O", 0.9102, 0.9189, 0.5838], ["O", 0.7739, 0.6083, 0.7176], ["O", 0.0079, 0.3195, 0.7973], ["O", 0.6801, 0.8933, 0.636], ["O", 0.6642, 0.3495, 0.563], ["Al", 0.1738, 0.514, 0.8976], ["Al", 0.4053, 0.6192, 0.8725], ["Al", 0.0437, 0.0142, 0.8556], ["O", 0.1129, 0.6175, 0.988], ["Al", 0.6113, 0.3285, 0.8446], ["O", 0.8758, 0.4112, 0.4633], ["Al", 0.3398, 0.4184, 0.816], ["O", 0.4298, 0.517, 0.5079], ["Al", 0.5606, 0.8445, 0.6649], ["O", 0.5879, 0.6598, 0.7632], ["O", 0.0043, 0.8045, 0.95], ["O", 0.9528, 0.2481, 0.948], ["Al", 0.8609, 0.3307, 0.8142], ["O", 0.4766, 0.3659, 0.8259], ["O", 0.461, 0.5184, 0.9145], ["O", 0.3585, 0.9608, 0.5611], ["O", 0.0098, 0.7052, 0.5595], ["O", 0.8314, 0.0883, 0.7432], ["O", 0.557, 0.6754, 0.8728], ["O", 0.4583, 0.2649, 0.9405], ["O", 0.331, 0.9889, 0.7476], ["O", 0.2214, 0.7997, 0.8051], ["O", 0.5478, 0.931, 0.7126], ["O", 0.2834, 0.2207, 0.5904], ["O", 0.9628, 0.0113, 0.9064], ["Al", 0.3705, 0.8801, 0.925], ["O", 0.7116, 0.4622, 0.9388], ["O", 0.4579, 0.8374, 0.7944], ["O", 0.9405, 0.9577, 0.815], ["Al", 0.0784, 0.9391, 0.9353], ["O", 0.8136, 0.5077, 0.565], ["O", 0.5513, 0.8633, 0.5516], ["Al", 0.9311, 0.5837, 0.8046], ["O", 0.0743, 0.9202, 0.7471], ["O", 0.7843, 0.7769, 0.5522], ["Al", 0.4999, 0.0226, 0.5493], ["O", 0.2879, 0.5126, 0.8611], ["O", 0.9116, 0.5767, 0.86], ["O", 0.4146, 0.6327, 0.8159], ["O", 0.7586, 0.9331, 0.9514], ["O", 0.5467, 0.2699, 0.6336], ["Al", 0.6982, 0.9992, 0.73], ["O", 0.5862, 0.695, 0.6787], ["O", 0.1903, 0.5274, 0.567], ["O", 0.9516, 0.4675, 0.7017], ["O", 0.1511, 0.8755, 0.5801], ["O", 0.2065, 0.1232, 0.68], ["Al", 0.0412, 0.9687, 0.6073], ["O", 0.8334, 0.4684, 0.7877]]}, "structure_after_r2scan": {"lattice_angstrom": [[11.361, 0.0, 0.0], [0.0, 11.361, 0.0], [0.0, 0.0, 31.503]], "sites_fractional": [["Ge", 0.9826, 0.9562, 0.4591], ["Ge", 0.262, 0.2807, 0.4517], ["Ge", 0.9989, 0.4967, 0.4443], ["Ge", 0.266, 0.7794, 0.4578], ["Ge", 0.4876, 0.9926, 0.4627], ["Ge", 0.7969, 0.2814, 0.4624], ["Ge", 0.4706, 0.4926, 0.4569], ["Ge", 0.752, 0.7695, 0.4458], ["Ge", 0.123, 0.3733, 0.4009], ["Ge", 0.3774, 0.1239, 0.4112], ["Ge", 0.1248, 0.8732, 0.4065], ["Ge", 0.3721, 0.635, 0.4087], ["Ge", 0.632, 0.3755, 0.4147], ["Ge", 0.8804, 0.1224, 0.4136], ["Ge", 0.62, 0.8985, 0.4057], ["Ge", 0.8754, 0.6331, 0.4043], ["Ge", 0.9974, 0.2424, 0.3617], ["Ge", 0.2515, 0.0047, 0.3635], ["Ge", 0.002, 0.7525, 0.3602], ["Ge", 0.2537, 0.5048, 0.3616], ["Ge", 0.5024, 0.2523, 0.3653], ["Ge", 0.755, 0.007, 0.3617], ["Ge", 0.5029, 0.756, 0.363], ["Ge", 0.7484, 0.4986, 0.3635], ["Ge", 0.125, 0.125, 0.3156], ["Ge", 0.375, 0.375, 0.3156], ["Ge", 0.125, 0.625, 0.3156], ["Ge", 0.375, 0.875, 0.3156], ["Ge", 0.625, 0.125, 0.3156], ["Ge", 0.875, 0.375, 0.3156], ["Ge", 0.625, 0.625, 0.3156], ["Ge", 0.875, 0.875, 0.3156], ["Ge", 0.0, 0.0, 0.2705], ["Ge", 0.25, 0.25, 0.2705], ["Ge", 0.0, 0.5, 0.2705], ["Ge", 0.25, 0.75, 0.2705], ["Ge", 0.5, 0.0, 0.2705], ["Ge", 0.75, 0.25, 0.2705], ["Ge", 0.5, 0.5, 0.2705], ["Ge", 0.75, 0.75, 0.2705], ["Ge", 0.125, 0.375, 0.2254], ["Ge", 0.375, 0.125, 0.2254], ["Ge", 0.125, 0.875, 0.2254], ["Ge", 0.375, 0.625, 0.2254], ["Ge", 0.625, 0.375, 0.2254], ["Ge", 0.875, 0.125, 0.2254], ["Ge", 0.625, 0.875, 0.2254], ["Ge", 0.875, 0.625, 0.2254], ["Ge", 0.0, 0.25, 0.1803], ["Ge", 0.25, 0.0, 0.1803], ["Ge", 0.0, 0.75, 0.1803], ["Ge", 0.25, 0.5, 0.1803], ["Ge", 0.5, 0.25, 0.1803], ["Ge", 0.75, 0.0, 0.1803], ["Ge", 0.5, 0.75, 0.1803], ["Ge", 0.75, 0.5, 0.1803], ["Ge", 0.125, 0.125, 0.1352], ["Ge", 0.375, 0.375, 0.1352], ["Ge", 0.125, 0.625, 0.1352], ["Ge", 0.375, 0.875, 0.1352], ["Ge", 0.625, 0.125, 0.1352], ["Ge", 0.875, 0.375, 0.1352], ["Ge", 0.625, 0.625, 0.1352], ["Ge", 0.875, 0.875, 0.1352], ["Ge", 0.9945, 0.9991, 0.0897], ["Ge", 0.2506, 0.2485, 0.0886], ["Ge", 0.9981, 0.4931, 0.0866], ["Ge", 0.2616, 0.742, 0.0906], ["Ge", 0.4965, 0.9987, 0.0888], ["Ge", 0.7501, 0.2518, 0.0883], ["Ge", 0.5094, 0.4887, 0.0883], ["Ge", 0.7505, 0.7531, 0.0893], ["Ge", 0.1198, 0.3583, 0.04], ["Ge", 0.3785, 0.1282, 0.0411], ["Ge", 0.1304, 0.8699, 0.051], ["Ge", 0.3839, 0.6124, 0.0432], ["Ge", 0.6532, 0.3887, 0.0383], ["Ge", 0.8604, 0.1148, 0.0418], ["Ge", 0.6232, 0.8749, 0.0441], ["Ge", 0.8766, 0.6325, 0.042], ["Ge", 0.0089, 0.2023, 0.9959], ["Ge", 0.2312, 0.0019, 0.0037], ["Ge", 0.0304, 0.7377, 0.0022], ["Ge", 0.2273, 0.5137, 0.0022], ["Ge", 0.504, 0.2664, 0.0005], ["Ge", 0.7068, 0.0186, 0.9932], ["Ge", 0.5275, 0.728, 0.9991], ["Ge", 0.7663, 0.5598, 0.9788], ["O", 0.0674, 0.1135, 0.5916], ["O", 0.2117, 0.8003, 0.5095], ["O", 0.2321, 0.0864, 0.5083], ["O", 0.0633, 0.55, 0.7731], ["O", 0.1703, 0.0507, 0.8192], ["Al", 0.3006, 0.1951, 0.5393], ["O", 0.2575, 0.4813, 0.9463], ["O", 0.4565, 0.4992, 0.6992], ["O", 0.8717, 0.8104, 0.8788], ["O", 0.3345, 0.7628, 0.8883], ["Al", 0.5003, 0.6339, 0.7197], ["O", 0.2306, 0.8754, 0.6822], ["O", 0.095, 0.529, 0.4856], ["Al", 0.413, 0.8348, 0.5833], ["Al", 0.5609, 0.7246, 0.8157], ["O", 0.5932, 0.1865, 0.8703], ["O", 0.0647, 0.1458, 0.7582], ["O", 0.8076, 0.2466, 0.5153], ["O", 0.8848, 0.7263, 0.7889], ["Al", 0.0417, 0.26, 0.5922], ["O", 0.017, 0.3487, 0.546], ["Al", 0.6377, 0.7489, 0.5354], ["O", 0.8694, 0.3421, 0.8716], ["O", 0.6074, 0.1232, 0.9689], ["Al", 0.5244, 0.1343, 0.9177], ["Al", 0.0663, 0.5705, 0.7159], ["O", 0.4127, 0.4022, 0.9991], ["O", 0.3463, 0.7042, 0.5659], ["O", 0.5828, 0.6259, 0.5623], ["Al", 0.3079, 0.2099, 0.6452], ["Al", 0.1163, 0.2032, 0.8111], ["Al", 0.2025, 0.9506, 0.7796], ["O", 0.679, 0.4675, 0.8648], ["Al", 0.1484, 0.5172, 0.624], ["Al", 0.1346, 0.4348, 0.5276], ["O", 0.1317, 0.9049, 0.8816], ["Al", 0.6123, 0.5606, 0.9063], ["O", 0.7517, 0.9981, 0.8563], ["O", 0.0322, 0.9449, 0.5121], ["O", 0.3783, 0.3781, 0.4379], ["O", 0.2403, 0.3205, 0.5077], ["Al", 0.3082, 0.0083, 0.6903], ["O", 0.4602, 0.1868, 0.5358], ["Al", 0.833, 0.8491, 0.825], ["Al", 0.3985, 0.4126, 0.9439], ["Al", 0.5565, 0.249, 0.5767], ["Al", 0.9962, 0.2847, 0.8967], ["O", 0.8904, 0.3067, 0.6092], ["Al", 0.3469, 0.7363, 0.7814], ["O", 0.0441, 0.1761, 0.861], ["O", 0.6075, 0.0484, 0.7804], ["O", 0.8124, 0.6994, 0.6286], ["Al", 0.9051, 0.6161, 0.5912], ["O", 0.4164, 0.0912, 0.6612], ["Al", 0.1979, 0.7792, 0.8621], ["O", 0.3895, 0.8713, 0.4524], ["O", 0.7533, 0.3387, 0.7162], ["O", 0.6531, 0.7102, 0.482], ["O", 0.6865, 0.1141, 0.6852], ["O", 0.8756, 0.5948, 0.9357], ["O", 0.636, 0.6507, 0.9647], ["O", 0.111, 0.6648, 0.8862], ["O", 0.0777, 0.4089, 0.8984], ["Al", 0.4951, 0.4157, 0.6512], ["O", 0.7286, 0.2538, 0.8135], ["O", 0.4663, 0.466, 0.5978], ["O", 0.3536, 0.3398, 0.6694], ["Al", 0.4298, 0.5737, 0.56], ["O", 0.9985, 0.946, 0.661], ["Al", 0.0958, 0.2136, 0.7086], ["Al", 0.6737, 0.1069, 0.8285], ["Al", 0.7864, 0.8465, 0.6077], ["O", 0.2245, 0.3149, 0.8139], ["O", 0.2922, 0.4768, 0.767], ["Al", 0.9552, 0.6923, 0.9009], ["Al", 0.1747, 0.7164, 0.5712], ["O", 0.2383, 0.9228, 0.9536], ["O", 0.7682, 0.8669, 0.7317], ["O", 0.4403, 0.0117, 0.9097], ["O", 0.5841, 0.0943, 0.5904], ["Al", 0.2022, 0.9536, 0.535], ["O", 0.4481, 0.8099, 0.9641], ["Al", 0.6506, 0.4976, 0.5856], ["Al", 0.825, 0.9487, 0.9021], ["O", 0.6559, 0.501, 0.6423], ["O", 0.2027, 0.5391, 0.6857], ["O", 0.1648, 0.3436, 0.7259], ["Al", 0.9615, 0.384, 0.6531], ["Al", 0.834, 0.354, 0.5582], ["Al", 0.484, 0.9633, 0.7629], ["O", 0.4286, 0.8391, 0.6373], ["Al", 0.8179, 0.4665, 0.7307], ["O", 0.0883, 0.7172, 0.7041], ["O", 0.1941, 0.6746, 0.6268], ["O", 0.111, 0.3547, 0.6327], ["O", 0.9905, 0.5327, 0.6262], ["Al", 0.81, 0.2036, 0.7035], ["O", 0.0987, 0.0698, 0.9789], ["Al", 0.8251, 0.4796, 0.8919], ["Al", 0.0771, 0.8684, 0.6961], ["O", 0.3558, 0.7061, 0.7256], ["Al", 0.9263, 0.8363, 0.5382], ["O", 0.6936, 0.8011, 0.8099], ["O", 0.8695, 0.8476, 0.4765], ["Al", 0.963, 0.0265, 0.7627], ["Al", 0.716, 0.629, 0.6654], ["Al", 0.57, 0.1214, 0.6471], ["Al", 0.3024, 0.433, 0.7111], ["Al", 0.743, 0.7333, 0.7571], ["Al", 0.24, 0.7126, 0.6795], ["Al", 0.1387, 0.4074, 0.7771], ["O", 0.9561, 0.24, 0.6849], ["O", 0.9053, 0.9239, 0.5851], ["O", 0.7759, 0.6119, 0.7171], ["O", 0.0098, 0.3263, 0.7985], ["O", 0.6734, 0.9042, 0.6364], ["O", 0.6642, 0.3529, 0.5638], ["Al", 0.1729, 0.5196, 0.8984], ["Al", 0.4099, 0.6245, 0.8725], ["Al", 0.0455, 0.0191, 0.8562], ["O", 0.1214, 0.621, 0.9857], ["Al", 0.614, 0.3338, 0.8447], ["O", 0.8778, 0.4143, 0.463], ["Al", 0.3414, 0.423, 0.8173], ["O", 0.4266, 0.5162, 0.5083], ["Al", 0.5577, 0.8499, 0.6654], ["O", 0.5936, 0.6599, 0.7635], ["O", 0.0073, 0.8034, 0.9508], ["O", 0.9529, 0.2496, 0.9484], ["Al", 0.8622, 0.3374, 0.8145], ["O", 0.4792, 0.372, 0.8263], ["O", 0.4664, 0.5216, 0.9146], ["O", 0.3546, 0.9662, 0.5605], ["O", 0.0034, 0.7057, 0.5593], ["O", 0.8333, 0.0894, 0.7429], ["O", 0.5642, 0.677, 0.8717], ["O", 0.4588, 0.2666, 0.9402], ["O", 0.3306, 0.9943, 0.7484], ["O", 0.222, 0.8056, 0.8055], ["O", 0.547, 0.9379, 0.7126], ["O", 0.285, 0.2257, 0.5919], ["O", 0.9642, 0.0132, 0.908], ["Al", 0.3748, 0.8826, 0.9246], ["O", 0.7148, 0.4611, 0.9382], ["O", 0.4591, 0.842, 0.7948], ["O", 0.9444, 0.9658, 0.8148], ["Al", 0.0813, 0.9389, 0.9351], ["O", 0.8083, 0.5131, 0.5672], ["O", 0.5455, 0.8671, 0.5515], ["Al", 0.9327, 0.5879, 0.8042], ["O", 0.0761, 0.9266, 0.7472], ["O", 0.7773, 0.7847, 0.5533], ["Al", 0.4978, 0.0264, 0.5489], ["O", 0.2904, 0.5154, 0.862], ["O", 0.9109, 0.5811, 0.8594], ["O", 0.4158, 0.6388, 0.8158], ["O", 0.7561, 0.9371, 0.9505], ["O", 0.5487, 0.2732, 0.6336], ["Al", 0.698, 0.0021, 0.7284], ["O", 0.5863, 0.7042, 0.6803], ["O", 0.1879, 0.5292, 0.5678], ["O", 0.9542, 0.4704, 0.7022], ["O", 0.1467, 0.8804, 0.5818], ["O", 0.2074, 0.1315, 0.6811], ["Al", 0.037, 0.9742, 0.6088], ["O", 0.8351, 0.4736, 0.7869]]}, "definitions": "The barrier for holes is the channel's valence edge less the insulator's, and that for electrons is the insulator's conduction edge less the channel's. By our own rule, the glass's valence edge passes over one filled level for every 20 anions, which in oxides usually puts it 0.2 to 0.7 eV under the highest, and with nitrogen can put it further. Its conduction edge passes over up to as many empty levels that are spread over fewer than ten atoms.", "run_times": ["r²SCAN and HSE06 on the channel's crystal in our DFT code (8 atoms): 44 s on 16 vCPUs (Intel Xeon).", "melt, quench and vibrations of the glass with PET-MAD, 6 runs (125 atoms): 1,840 to 2,189 s each on 4 vCPUs (Intel Xeon).", "r²SCAN relaxation of the glass in our DFT code, 6 runs (125 atoms): 111 to 282 s each on 16 vCPUs (AMD EPYC, Intel Xeon).", "levels of the glass in our DFT code, once with HSE06 and twice with dielectric-dependent PBE0, 6 runs (125 atoms): 141 to 354 s each on 16 vCPUs (AMD EPYC, Intel Xeon).", "melt and quench of the insulator on the channel with PET-MAD, 10 runs (254 atoms): 666 to 2,299 s each on 16 vCPUs (AMD EPYC, Intel Xeon).", "r²SCAN dynamics of the stack in our DFT code, 390 runs (254 atoms): 578 to 5,169 s each on 16 vCPUs (AMD EPYC, Intel Xeon).", "r²SCAN relaxation of the stack in our DFT code, 20 runs (254 atoms): 151 to 1,017 s each on 16 vCPUs (AMD EPYC, Intel Xeon)."]}